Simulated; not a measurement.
{"formula": "Hf3Ge", "space_group": "P4_2/n", "property": "core-level shift in X-ray photoemission", "of": {"line": "Hf 4f", "reference": "hafnium, in space group 194"}, "method": {"name": "r²SCAN without spin–orbit coupling, with a core electron lifted to the Fermi level on one atom in a supercell of 64 atoms, and the valence electrons relaxed (ΔSCF). Our own script subtracts the reference crystal's result", "program": "VASP 6.6.1", "known_error": "In our tests on 43 lines of metals it missed the measured shifts by 0.3 eV on average, and Pd's and Pt's in intermetallics were about 0.6 too high."}, "notes": ["The sites of Hf are numbered as the structure lists them, and a value without a site is the mean over its atoms.", "A positive shift is a higher binding energy than the reference's. The initial-state part is from the level's depth in the ground state, and the screening part is positive where the hole is screened less well than in the reference. Satellites, vibrations and surfaces are left out.", "The level's depth is from the crystal's own cell, and the screening part from two runs of the supercell with the same settings, with the hole and without. There the hole's atom is a species of its own, and the others may have softer PAW files.", "The reference was calculated at its measured structure."], "values": {"binding_energy_from_the_fermi_level_eV": 13.94, "binding_energy_shift_eV": -0.26, "initial_state_part_eV": -0.26, "screening_part_eV": 0.01, "binding_energy_from_the_fermi_level_by_site_eV": {"Hf1": 13.77, "Hf2": 14.08, "Hf3": 13.98}, "binding_energy_shift_by_site_eV": {"Hf1": -0.43, "Hf2": -0.12, "Hf3": -0.22}, "initial_state_part_by_site_eV": {"Hf1": -0.44, "Hf2": -0.13, "Hf3": -0.22}, "screening_part_by_site_eV": {"Hf1": 0.0, "Hf2": 0.01, "Hf3": 0.0}, "counted_from": "the Fermi level", "reference_counted_from": "the Fermi level"}, "structure": {"origin_choice": 2, "cell": {"a": 10.936, "c": 5.417}, "sites": [["Hf", "8g", 0.034, 0.5686, 0.2446], ["Hf", "8g", 0.1096, 0.2224, 0.0284], ["Hf", "8g", 0.1428, 0.6677, 0.7242], ["Ge", "8g", 0.0463, 0.2087, 0.5359]], "relaxed_in": "r²SCAN", "starting_structure": "a calculated one from the Materials Project"}, "ground_state": {"method": "r²SCAN", "program": "our DFT code", "energy_above_hull_meV_per_atom": 19, "magnetic_order": "none"}, "run_times": {"this_property": ["VASP, r²SCAN ground state with its core levels, 2 runs: 29 s (2 atoms, 5,733 k-points) and 20 min (32 atoms, 160 k-points) on 16 vCPUs (AMD EPYC).", "VASP, r²SCAN ΔSCF core-level binding energy from a ground state and a core-hole run, 4 runs: from 8.0 min (36 atoms, 48 k-points) to 36 min (64 atoms, 3×3×3 k-mesh) on 16 vCPUs (AMD EPYC), summing to 96 min.", "Together these used 31 vCPU-hours.", "Its runs, timed or not, include those on its reference."]}}